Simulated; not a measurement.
{"formula": "Ga3AlAs4", "space_group": "P-43m", "property": "a dopant's or impurity's charge states, levels and formation energy", "of": {"defect": "Sr on Ga's site"}, "series": ["Guests on Ga's site in Ga3AlAs4 (P-43m)", "Sr on Ga's site in different crystals"], "results": {"r²SCAN": {"method": {"name": "r²SCAN supercell at one k-point, searched from several starting structures in PBEsol, corrected for its size, and set against HSE06's band edges, with the energies of the states that are stable or nearly so from a larger supercell of 96 atoms at four k-points", "program": "VASP 6.6.1 for the supercells and the alignment of the band edges, and our DFT code for the host's permittivities, gap in HSE06 and competing phases, with our own scripts for the search, the relaxations and the size correction", "known_error": "As it's run here, 23 levels of single acceptors were 0.20 eV from measured ones on average, or 48% of their mean depth, and mostly too deep. It gave no value for 1 more, which may be the harder ones. The tests of the method as it's run here weren't blind: the calculation, and our rules for which values count, were refined after results on those cases had been seen, though nothing was fitted to them. With earlier builds and no larger supercell, a blind test missed our pass mark on 15 acceptors, whose depths were 0.20 eV from measured ones on average (75% of the mean depth), and mostly too large. Localised holes have come out as much as 0.8 eV too deep, which for Zn in Ga₂O₃ was 108% of the measured depth. Formation energies were checked only for 8 interstitial 3d metals in Si, and were 0.43 eV (16%) from measured ones on average, and mostly too low.", "formation_energies": "They are VASP's, all shifted by under 0.01 eV, which is our DFT code's difference from it on single points at a charge of −1, each with its own elements. That is because VASP's PAW files here are lighter."}, "values": {"host_band_gap_in_HSE06_eV": 1.67, "stable_charges": [0, -1], "further_charges_may_be_stable": true, "transition_levels": [{"charges": "0/-1", "rests_on": "the carrier's orbital in the distorted cell without it, which avoids self-interaction", "above_valence_band_eV": 0.52, "below_conduction_band_eV": 1.16}], "formation_energy_with_fermi_level_at_valence_band_top_eV": {"+2": 3.64, "+1": 3.2, "0": 3.01, "-1": 3.53}, "formation_energy_with_fermi_level_in_mid_gap_eV": 2.69, "growth_for_these_energies": {"favours_the_defect": "most", "chemical_potentials_from_elements_at_0_K_eV": {"Sr": -2.57, "Ga": -0.8}, "in_equilibrium_with": ["solid GaAs from the Materials Project", "solid AlAs from the Materials Project", "solid SrAs₃ from the Materials Project", "solid Sr₃Al₂As₄ from the Materials Project"]}, "unpaired_electrons": {"0": 1, "-1": 0}}, "bader_charges": {"method": "Bader's partition of r²SCAN's density in our DFT code, on VASP's structures and spins, in units of e. They are usually much smaller than formal charges.", "by_the_cell's_charge": {"−1": {"guest": 1.41, "atom_that_it_replaces": 0.77, "nearest_neighbours": [{"element": "As", "count": 4, "mean_charge": -1.36, "in_the_perfect_crystal": -1.1}]}}}, "second_code": {"method": "Our DFT code repeated the stable states in r²SCAN as single points on VASP's structures and spins, with its own PAW files and its own energies of the elements. It then searched each for a lower electronic state, with the spin free and the atoms held. The structures, the band edges, any change in a larger supercell and any hydrogen-like estimate are taken from the first calculation, so those aren't checked. For a localised carrier only the closed shell at its structure was repeated, since its energy is taken from that.", "levels_above_valence_band": {"(0/−1)": {"VASP_eV": 0.52, "dft_eV": 0.51, "difference_as_percent_of_the_gap": -0.3}}, "formation_energy_from_the_elements_in_mid_gap": {"VASP_eV": 0.92, "dft_eV": 0.92, "difference_as_percent": 0.1}, "search_by_charge": {"−1": "It found no state more than 0.05 eV lower."}}}, "HSE06": {"method": {"name": "HSE06 supercell at one k-point, with the atoms relaxed from where r²SCAN left them after a search in PBEsol, and also from where the other hybrid did, and corrected for its size, with r²SCAN's changes of energy in a larger supercell of 96 atoms at four k-points", "program": "Our DFT code, after the semilocal runs in VASP 6.6.1, with our own scripts for the search, the relaxations and the size correction", "known_error": "As it's run here, 22 levels of single acceptors were 0.12 eV from measured ones on average, or 29% of their mean depth. It gave no value for 2 more, which may be the harder ones. The tests of the method as it's run here weren't blind: the calculation, and our rules for which values count, were refined after results on those cases had been seen, though nothing was fitted to them. It usually binds a localised hole less deeply than the study in r²SCAN does."}, "values": {"host_band_gap_eV": 1.67, "stable_charges": [0, -1], "further_charges_may_be_stable": true, "transition_levels": [{"charges": "0/-1", "above_valence_band_eV": 0.45, "below_conduction_band_eV": 1.23}]}}, "DD-RSH-CAM": {"method": {"name": "DD-RSH-CAM supercell at one k-point, with the atoms relaxed from where r²SCAN left them after a search in PBEsol, and corrected for its size, with r²SCAN's changes of energy in a larger supercell of 96 atoms at four k-points", "program": "Our DFT code, after the semilocal runs in VASP 6.6.1, with our own scripts for the search, the relaxations and the size correction", "known_error": "As it's run here, 20 levels of single acceptors were 0.53 eV from measured ones on average, or 122% of their mean depth, and mostly too deep. We count that as a miss. It gave no value for 4 more, which may be the harder ones. The tests of the method as it's run here weren't blind: the calculation, and our rules for which values count, were refined after results on those cases had been seen, though nothing was fitted to them. Localised holes have come out over 1 eV too deep, which for Li in MgO is over 150% of the measured depth."}, "values": {"host_band_gap_eV": 1.89, "stable_charges": [0, -1], "further_charges_may_be_stable": true, "transition_levels": [{"charges": "0/-1", "above_valence_band_eV": 0.52, "below_conduction_band_eV": 1.38}]}}}, "formation_energy_from_the_elements_in_mid_gap": {"about": "The guest comes from its element at 0 K, and any atom that it replaces returns to its own, so no compound limits their chemical potentials. The Fermi level is in the middle of HSE06's gap, and each method has its own lowest charge there. The elements have r²SCAN's structures and magnetic orders in each method, but for weak moments and moves worth under 0.05 eV, and any change that r²SCAN found in a larger supercell is added in each. Unless it's noted otherwise, the r²SCAN and rev-vdW-DF2 values are VASP's, shifted by our DFT code's difference from it on single points in r²SCAN. The HSE06 value comes from the same code and supercells as its levels, with no dispersion forces. The rev-vdW-DF2 value comes from single points in VASP on r²SCAN's structures and spins, at each charge within 0.5 eV of the lowest in r²SCAN. HSE06's and rev-vdW-DF2's formation energies haven't been checked against measurements.", "r²SCAN": {"program": "VASP, shifted towards our DFT code", "charge": -1, "energy_eV": 0.92}, "HSE06": {"program": "our DFT code", "charge": -1, "energy_eV": 1.15, "by_charge_with_fermi_level_at_valence_band_top_eV": {"0": 1.54, "−1": 1.98}}, "rev-vdW-DF2": {"program": "VASP, shifted towards our DFT code", "charge": -1, "energy_eV": 0.97}, "agreement": {"on_the_sign": "they agree", "spread_eV": 0.23, "spread_as_percent_of_the_mean_size": 23}}, "explaining_quantities": {"about": "These are for the first supercell, and the charges that came out stable, except those whose energy is only an estimate. Each functional relaxes from the last one's structure, and stops once it's predicted to gain under 8 meV more (16 in r²SCAN, after its first step), so distances may be a few hundredths of an Å off its own minimum, or still the last one's. One k-point can split bonds that should be equal, by as much as 6% for a soft centre in a narrow gap, and so a splitting of that size doesn't show a real distortion. A guest's move off its site may be false too. Orbitals are Kohn–Sham ones at the supercell's one k-point, which misses the band edges, and count from that functional's own valence-band top with no correction for the cell's charge, so they aren't transition levels. The nearest atoms needn't all be bonded.", "host_band_edges_on_r²SCAN's_structure_with_the_mean_potentials_aligned": {"r²SCAN": {"valence_band_top_eV": 0.0, "conduction_band_bottom_eV": 1.28}, "HSE06": {"valence_band_top_eV": -0.18, "conduction_band_bottom_eV": 1.49}}, "host_static_permittivity_in_r²SCAN_principal_values": [12.6, 12.6, 12.6], "r²SCAN": {"moments_and_shares": "within VASP's atomic spheres", "nearest_atoms_of_the_replaced_atom_Å": {"As": [2.46, 2.46, 2.46, 2.46]}, "by_charge": {"0": {"nearest_atoms_Å": {"As": [2.85, 2.87, 2.88, 2.89]}, "guest_off_its_site_Å": 0.52, "largest_move_of_a_host_atom_Å": 0.91, "percent_of_the_trapped_carrier_on_the_guest": 9}, "-1": {"nearest_atoms_Å": {"As": [2.85, 2.88, 2.89, 2.95]}, "guest_off_its_site_Å": 0.59, "largest_move_of_a_host_atom_Å": 0.97, "the_cell's_moment_μB": 0, "highest_filled_orbital": {"eV": 0.12, "percent_on_the_guest": 8}, "lowest_empty_orbital": {"eV": 1.94, "percent_on_the_guest": 2}}}}, "HSE06": {"moments_and_shares": "Hirshfeld's and Voronoi's, in our DFT code", "nearest_atoms_of_the_replaced_atom_Å": {"As": [2.46, 2.46, 2.46, 2.46]}, "by_charge": {"+1": {"is_settled": false, "nearest_atoms_Å": {"As": [2.88, 2.88, 2.95, 2.96]}, "guest_off_its_site_Å": 0.7, "largest_move_of_a_host_atom_Å": 0.76, "the_cell's_moment_μB": 0, "highest_filled_orbital": {"eV": -0.52, "percent_on_the_guest": 4}, "lowest_empty_orbital": {"eV": 0.45, "percent_on_the_guest": 7}}, "0": {"nearest_atoms_Å": {"As": [2.87, 2.87, 2.87, 2.87]}, "guest_off_its_site_Å": 0.52, "largest_move_of_a_host_atom_Å": 0.93, "the_cell's_moment_μB": 1, "moment_on_the_guest_μB": 0.08, "highest_filled_orbital": {"eV": -0.36, "percent_on_the_guest": 6}, "lowest_empty_orbital": {"eV": 0.51, "percent_on_the_guest": 7}}, "-1": {"nearest_atoms_Å": {"As": [2.85, 2.88, 2.9, 2.9]}, "guest_off_its_site_Å": 0.56, "largest_move_of_a_host_atom_Å": 0.95, "the_cell's_moment_μB": 0, "highest_filled_orbital": {"eV": 0.05, "percent_on_the_guest": 6}, "lowest_empty_orbital": {"eV": 2.29, "percent_on_the_guest": 2}}}}, "DD-RSH-CAM": {"moments_and_shares": "Hirshfeld's and Voronoi's, in our DFT code", "nearest_atoms_of_the_replaced_atom_Å": {"As": [2.46, 2.46, 2.46, 2.46]}, "by_charge": {"+1": {"is_settled": false, "nearest_atoms_Å": {"As": [2.87, 2.87, 2.96, 2.97]}, "guest_off_its_site_Å": 0.75, "largest_move_of_a_host_atom_Å": 0.76, "the_cell's_moment_μB": 0, "highest_filled_orbital": {"eV": -0.5, "percent_on_the_guest": 4}, "lowest_empty_orbital": {"eV": 0.53, "percent_on_the_guest": 7}}, "0": {"nearest_atoms_Å": {"As": [2.85, 2.86, 2.86, 2.86]}, "guest_off_its_site_Å": 0.54, "largest_move_of_a_host_atom_Å": 0.93, "the_cell's_moment_μB": 1, "moment_on_the_guest_μB": 0.08, "highest_filled_orbital": {"eV": -0.34, "percent_on_the_guest": 6}, "lowest_empty_orbital": {"eV": 0.6, "percent_on_the_guest": 7}}, "-1": {"nearest_atoms_Å": {"As": [2.86, 2.87, 2.87, 2.91]}, "guest_off_its_site_Å": 0.57, "largest_move_of_a_host_atom_Å": 0.95, "the_cell's_moment_μB": 0, "highest_filled_orbital": {"eV": 0.09, "percent_on_the_guest": 6}, "lowest_empty_orbital": {"eV": 2.33, "percent_on_the_guest": 2}}}}}, "structure": {"host": {"relaxed_in": "r²SCAN", "relaxed_by": "our DFT code", "cell": {"a": 5.671}, "sites": [["Ga", "3c", 0, 0.5, 0.5], ["Al", "1a", 0, 0, 0], ["As", "4e", 0.2498, 0.2498, 0.2498]], "starting_structure": "an ordered model of a disordered alloy, made by putting other elements into a structure from the Materials Project or the Crystallography Open Database and relaxing it with the learned potential PET-OMat"}, "defect_in_r²SCAN": {"supercell_vectors_Å": [[-5.671, -5.671, 5.671], [-5.671, 5.671, 5.671], [-5.671, 0.0, -11.342]], "the_16_nearest_atoms_from_the_guest_by_charge_Å": {"0": [["As", 1.66, 1.63, 1.65], ["As", -1.82, 1.2, -1.87], ["As", -1.81, -1.89, 1.2], ["As", 1.2, -1.87, -1.84], ["Al", -0.32, 2.66, 2.65], ["Ga", 2.67, -0.37, 2.65], ["Ga", 2.68, 2.65, -0.34], ["Ga", -3.16, -0.38, 2.51], ["Ga", -3.15, 2.52, -0.36], ["Ga", 2.56, -0.38, -3.15], ["Al", -0.33, 2.55, -3.18], ["Ga", 2.56, -3.19, -0.37], ["Al", -0.33, -3.2, 2.56], ["As", -1.68, 1.05, 3.9], ["As", -1.68, 3.92, 1.07], ["As", 1.09, 3.93, -1.7]], "-1": [["As", -1.12, -2.01, 1.68], ["As", 1.98, 1.15, 1.74], ["As", -1.57, 1.56, -1.86], ["As", 1.84, -1.9, -1.31], ["Ga", -2.53, 2.54, 0.13], ["Al", 0.41, 2.52, -2.78], ["Ga", -2.51, -0.45, -2.8], ["Ga", -2.47, -0.49, 2.98], ["Al", 0.46, 2.47, 3.03], ["Ga", 3.28, 2.45, 0.19], ["Ga", -2.46, -3.31, 0.18], ["Ga", 3.24, -0.47, -2.66], ["As", -3.83, 0.98, 1.51], ["As", -1.0, 3.84, 1.56], ["Al", 0.45, -3.27, -2.72], ["As", 1.79, 3.83, -1.23]]}}}, "notes": {"on all the methods": ["Charges from +3 to −1 were calculated, in a supercell of 48 atoms whose images lie 9.8 Å apart. There, at one mean-value k-point, away from Γ, VASP relaxed 47 defect structures with PBEsol, and then, with r²SCAN, the best at each charge that the defect held. A relaxation stops, often at its first step in the second functional, once it is predicted to gain under 4 meV more in the first or 8 meV in the second (16 after its first step), and that gain is counted. One that runs out of steps may have up to 50 meV left. The size correction (after Kumagai and Oba) uses a static permittivity of 12.6. Of the structures in PBEsol, 20 began from random distortions, at charges of +1, 0 and −1. Where PBEsol left other forms near the best there, the lowest few were relaxed in r²SCAN too. Last, five in PBEsol began from the best structure of a nearby charge. That stage found no clearly lower state that is counted. Since the first supercell's size can decide between close structures, five more of them, at charges of 0 and −1, were relaxed in r²SCAN in a larger one too. No clearly lower state came of that. Afterwards the best structure was relaxed again in r²SCAN with another net moment: 1 μB at +2. Such starting structures were picked by the spins that a hybrid or a second code had found in a first pass, by close d orbitals, or by the next charge's new spin. That gave a lower state, in the first supercell by 0.08 eV at +2 (from 3 to 1 μB).", "Only the nearest neighbours are listed, so longer bonds may be left out.", "Every value leaves out spin–orbit coupling, which in r²SCAN narrows the host's gap by 0.10 eV (8%).", "The host was relaxed with its symmetry kept. On a coarser k-mesh that both codes took, VASP's gap with the supercell's PAW files differs from our DFT code's in HSE06 by −0.017 eV (−1.0%), and in DD-RSH-CAM by −0.084 eV (−4.5%). The conduction-band bottom is set by our DFT code's gap, so depths below it from VASP's cells would change by as much against VASP's own.", "DD-RSH-CAM's share of exact exchange comes from the electronic permittivity in r²SCAN, and wasn't made self-consistent. Fitted to the screening in the random-phase approximation on r²SCAN's bands, its inverse range is 1.20 Å⁻¹.", "The search can still miss a lower structure. In 91 settled defects of a random sample, twelve further random starting structures at each charge that they held lowered the least energy at some Fermi level by over 0.1 eV in 11, in r²SCAN's first supercell. The median of those falls was 0.4 eV (17% of the gap), and the largest 1.9 eV. Counting unstable charges too, 27 of 424 states fell by over 0.1 eV. This record's values include no such further random structures.", "To scale any error here, 0.1 eV is 6% of this crystal's gap in HSE06. The tests and other runs of ours that the methods' notes cite mostly used earlier builds of the programs."], "on r²SCAN": ["Aligned by the mean electrostatic potential, HSE06's valence-band top lies 0.18 eV below r²SCAN's, and its conduction-band bottom 0.21 eV above r²SCAN's, whose gap is 1.28 eV with the supercell's settings. Unless it is said below, a deep level stays put while those edges move, so its depth changes by that edge's shift.", "With r²SCAN, VASP also relaxed the states that are stable or nearly so in a larger supercell, of 96 atoms whose images lie 13.9 Å apart, and corrected them likewise. That changed their energies by −0.08 eV at +1, −0.01 eV at 0, −0.02 eV at 0 with the hole trapped and +0.06 eV at −1. In that cell they and the perfect crystal were last relaxed with four k-points in place of one, which by itself changed their energies by up to 0.16 eV, except that a state with a trapped or a widely spread carrier kept one, and takes that change from a state without it. The results include those changes, while the structures and the relaxation that follows a capture are the first cell's. Any other charge takes the change of the nearest one that was repeated without a trapped carrier. Counting from the valence-band top, the first cell alone gave (0/−1) at 0.44 eV.", "At the level (0/−1) the hole is localised on a single As (one with 1 Al, 2 Ga and 1 Sr neighbours), though it is at the point of spreading. Its energy is taken from the orbital that it empties, in the distorted cell with that orbital filled, since r²SCAN would spread it out, and moves with the valence-band top from r²SCAN to HSE06. It isn't known whether the defect can turn positive, since no starting structure put a second hole into the first one's distortion.", "At a charge of −1, it has 4 As at 2.85 to 2.95 Å, where Ga had 4 As at 2.46 Å, and lies 0.6 Å off the site, and one As atom has moved 1.0 Å away from the defect's site. At a charge of 0 the defect has the localised hole. 43% of its orbital is on one As, with 9% on one Sr nearby. The As's 2 bonds to Ga, of 2.40 Å, lengthen by 0.06 Å, its bond to Al, of 2.40 Å, lengthens by 0.05 Å, and its bond to Sr, of 2.88 Å, shortens by 0.02 Å. The As moves 0.47 Å relative to those neighbours.", "These energies put the crystal 3 meV per atom above its competing phases of other formulas, which is within the functional's error, so it is taken as level with them, which narrows the chemical potentials' range or fixes them.", "The following capture's numbers are only for information, and aren't settled, since the carrier is loosely trapped, and in an earlier test in GaN such a one's emission came out 0.8 eV too low, or 23% of its gap. At a charge of 0 the defect can capture an electron from the conduction-band bottom, which frees 1.16 eV. The atoms then move, by 2.2 amu^½ Å in mass-weighted distance, and give 0.10 eV to phonons, so the emission peaks at 1.05 eV. Of that relaxation, 0.04 eV is the correction for the cell's size, mostly for the ions' polarisation beyond it. The motion and its forces are only those within the cell. They relax too little within the cell for the phonons' energy to be told from noise, but by a classical estimate the band is 0.17 eV wide at half its height at 300 K. As it came, that energy is 32 meV, for a Huang–Rhys factor of 3.2, which is only for information. The two states' parabolas cross 2.7 eV up, which is the classical barrier to capture without light. Any error in HSE06's gap passes into these energies.", "With the Fermi level at the valence-band top, the formation energy is 4.85 eV at a charge of +3. By these runs that charge is never stable, and in a larger cell the defect may not keep it.", "The supercell's shape and volume were held, and the strain around this Sr reaches its images, so the formation energies may be too high or too low.", "At a charge of +2 and +1, where it isn't stable, the last carriers may be the band's own, which only so small a cell holds near the defect. In GaN, two holes that spread as far over their neighbours as this one still came out about 0.2 eV too deep, or 6% of its gap, in the larger supercell.", "The chemical potentials rest on energies at 0 K in r²SCAN, by our DFT code, of the elements, the host and any competing phases, each relaxed within its symmetry and searched for lower magnetic states in small cells. Those phases were picked from lists of known and predicted crystals by earlier calculations and learned potentials' estimates, so one may have been missed. Unmeasured cells that seem to be only the host with a little of the guest weren't counted."], "on HSE06": ["Our DFT code then relaxed the perfect cell and nine of the defect's structures in HSE06, on the same lattice. The perfect cell's atoms hardly moved. The valence-band top and the gap of 1.67 eV are HSE06's by our DFT code for the crystal's own cell, whose atoms were relaxed likewise, but on a k-mesh and with its symmetry kept. That hardly changed the gap.", "A charge of +1 isn't counted, since its last carriers may belong to the host, and stay near the defect only in so small a cell. But it may be a real state of the defect.", "At each structure's end our DFT code searched for a lower electronic state, with the net spin free. The atoms were held in that search, so it can miss a state that is lower only once they have moved. At a charge of +3 it found a state 0.11 eV lower, with a net moment of 0.0 μB, which isn't counted, since a carrier is in a band or a wide orbital there, which gains too much by exchange with itself in so small a cell. At a charge of +1 the state that counts is that search's, with opposed moments and no net spin, and lies 0.03 eV below the state with two unpaired electrons from which the search began, which is part of its gain on relaxing.", "At a charge of +2 the defect was also relaxed from the structure and spin that it has in DD-RSH-CAM, which gave the state that counts, whose gain on relaxing is from there.", "With r²SCAN, VASP also relaxed the states that are stable or nearly so in a larger supercell, of 96 atoms whose images lie 13.9 Å apart, and corrected them likewise. That changed their energies by −0.08 eV at +1, −0.02 eV at 0 and +0.06 eV at −1. In that cell they and the perfect crystal were last relaxed with four k-points in place of one, which by itself changed their energies by up to 0.16 eV, except that a state with a trapped or a widely spread carrier kept one, and takes that change from a state without it. HSE06 wasn't run in that cell, and its energies at those charges are given the same changes. Any other charge takes the change of the nearest one that was repeated without a trapped carrier. Where its own hole is spread and not trapped, that state takes the change of the one without it.", "Counting from the valence-band top, the study from r²SCAN's energies, in the same gap, has (0/−1) at 0.52 eV. That study's energy at a charge of 0 isn't plain r²SCAN's, whose self-interaction tends to spread a carrier. The trapped hole's energy is taken from its orbital, as calculated in the same structure without that carrier.", "At a charge of −1, it has 4 As at 2.85 to 2.90 Å, where Ga had 4 As at 2.46 Å, and lies 0.6 Å off the site, and one As atom has moved 0.9 Å away from the defect's site. At a charge of 0, with one unpaired electron and 47% of the atoms' spin on one As, it has 4 As at 2.87 Å, where Ga had 4 As at 2.46 Å, and lies 0.5 Å off the site, and one As atom has moved 0.9 Å away from the defect's site. At a charge of +1, it has 4 As at 2.88 to 2.96 Å, where Ga had 4 As at 2.46 Å, and lies 0.7 Å off the site, and 2 As atoms have moved 0.8 Å away from the defect's site.", "The defect's own relaxation in HSE06 gained 0.01 eV at +3, 0.02 eV at +2, 0.04 eV at +1, 0.01 eV at 0 and 0.01 eV at −1. With self-interaction taken out, the study in r²SCAN traps a hole 0.52 eV from the valence-band top, at a charge of 0. Methods can differ by half an eV or more on such a carrier, even on one structure.", "Of that relaxation, 0.02 eV is the correction for the cell's size, mostly for the ions' polarisation beyond it. The motion and its forces are only those within the cell. They relax too little within the cell for the phonons' energy to be told from noise, but by a classical estimate the band is 0.17 eV wide at half its height at 300 K. As it came, that energy is 31 meV, for a Huang–Rhys factor of 3.3, which is only for information. The two states' parabolas cross 3.1 eV up, which is the classical barrier to capture without light. Any error in HSE06's gap passes into these energies. With so little relaxation the barrier can't be told from noise either. This hybrid's light, as it's calculated here, wasn't checked against measurement. This capture's relaxation rests on one k-point in the first supercell, and has no usable check on more. ", "No starting structure put a second hole into the first one's distortion, so a state with two may lie lower than any here, which would deepen its level or add one.", "The search can miss holes that are trapped on separate anions, and the hybrid was given a further start for them only where its notes say so, on one choice of atoms. So a state with several holes may lie lower than any here, by some tenths of an eV or more, which would move or add levels on the valence band's side.", "This Sr has no valence electron left to give once the defect's charge is −1, so at +1 the further holes are on the host's atoms."], "on DD-RSH-CAM": ["Our DFT code then relaxed the perfect cell and nine of the defect's structures in DD-RSH-CAM, on the same lattice. The perfect cell's atoms moved by up to 0.01 Å, which gained 0.01 eV, and the defect's structures were given the same moves beforehand. The valence-band top and the gap of 1.89 eV are DD-RSH-CAM's by our DFT code for the crystal's own cell, whose atoms were relaxed likewise, but on a k-mesh and with its symmetry kept. That widened the gap by 0.01 eV. DD-RSH-CAM's share of exact exchange falls from 100% at short range to 9% at long range, which is the inverse of the crystal's electronic permittivity, and is half way between at 0.4 Å.", "A charge of +1 isn't counted, since its last carriers may belong to the host, and stay near the defect only in so small a cell. But it may be a real state of the defect.", "At each structure's end our DFT code searched for a lower electronic state, with the net spin free. The atoms were held in that search, so it can miss a state that is lower only once they have moved. At a charge of +3 it found a state 0.07 eV lower, with a net moment of 0.0 μB, which isn't counted, since a carrier is in a band or a wide orbital there, which gains too much by exchange with itself in so small a cell. At a charge of +1 the state that counts is that search's, with opposed moments and no net spin, and lies 0.04 eV below the state with two unpaired electrons from which the search began, which is part of its gain on relaxing.", "With r²SCAN, VASP also relaxed the states that are stable or nearly so in a larger supercell, of 96 atoms whose images lie 13.9 Å apart, and corrected them likewise. That changed their energies by −0.08 eV at +1, −0.02 eV at 0 and +0.06 eV at −1. In that cell they and the perfect crystal were last relaxed with four k-points in place of one, which by itself changed their energies by up to 0.16 eV, except that a state with a trapped or a widely spread carrier kept one, and takes that change from a state without it. DD-RSH-CAM wasn't run in that cell, and its energies at those charges are given the same changes. Any other charge takes the change of the nearest one that was repeated without a trapped carrier. Where its own hole is spread and not trapped, that state takes the change of the one without it.", "Counting from the valence-band top, the study from r²SCAN's energies, in HSE06's gap of 1.7 eV, has (0/−1) at 0.52 eV. That puts (0/−1) 1.16 eV below HSE06's conduction-band bottom. That study's energy at a charge of 0 isn't plain r²SCAN's, whose self-interaction tends to spread a carrier. The trapped hole's energy is taken from its orbital, as calculated in the same structure without that carrier.", "At a charge of −1, it has 4 As at 2.86 to 2.91 Å, where Ga had 4 As at 2.46 Å, and lies 0.6 Å off the site, and one As atom has moved 1.0 Å away from the defect's site. At a charge of 0, with one unpaired electron and 46% of the atoms' spin on one As, it has 4 As at 2.86 Å, where Ga had 4 As at 2.46 Å, and lies 0.5 Å off the site, and one As atom has moved 0.9 Å away from the defect's site. At a charge of +1, it has 4 As at 2.87 to 2.97 Å, where Ga had 4 As at 2.46 Å, and lies 0.7 Å off the site, and 2 As atoms have moved 0.8 Å away from the defect's site.", "The defect's own relaxation in DD-RSH-CAM gained 0.02 eV at +3, 0.36 eV at +2, 0.05 eV at +1, 0.01 eV at 0 and 0.02 eV at −1. With self-interaction taken out, the study in r²SCAN traps a hole 0.52 eV from the valence-band top, at a charge of 0. Methods can differ by half an eV or more on such a carrier, even on one structure.", "Of that relaxation, 0.02 eV is the correction for the cell's size, mostly for the ions' polarisation beyond it. The motion and its forces are only those within the cell. By the forces that set off that motion, the phonons' mean energy is 30 meV, and so the Huang–Rhys factor is 3.5. That makes the band 0.13 eV wide at half its height in the cold, and 0.18 eV at 300 K. The two states' parabolas cross 3.9 eV up, which is the classical barrier to capture without light. Any error in DD-RSH-CAM's gap passes into these energies. Stiff modes rule the phonons' mean energy, so the Huang–Rhys factor is a lower bound. This hybrid's light, as it's calculated here, wasn't checked against measurement. This capture's relaxation rests on one k-point in the first supercell, and has no usable check on more. ", "No starting structure put a second hole into the first one's distortion, so a state with two may lie lower than any here, which would deepen its level or add one.", "The search can miss holes that are trapped on separate anions, and the hybrid was given a further start for them only where its notes say so, on one choice of atoms. So a state with several holes may lie lower than any here, by some tenths of an eV or more, which would move or add levels on the valence band's side.", "This Sr has no valence electron left to give once the defect's charge is −1, so at +1 the further holes are on the host's atoms."]}, "run_times": ["HSE06 single point, with a search for lower states, in our DFT code, 2 runs (48 atoms): 48 to 113 s each on 8 vCPUs (AMD EPYC).", "HSE06 relaxation, with a search for lower states, in our DFT code, 11 runs (48 atoms): 70 to 1,127 s each on 8 vCPUs (AMD EPYC, Intel Xeon).", "HSE06 band edges of the host in our DFT code (8 atoms): 5 s on 16 vCPUs (AMD EPYC).", "HSE06 relaxation of the host's own cell in our DFT code (8 atoms): 14 s on 8 vCPUs (AMD EPYC).", "HSE06 band edges of the host in our DFT code (8 atoms): 12 s on 8 vCPUs (AMD EPYC).", "DD-RSH-CAM single point, with a search for lower states, in our DFT code, 2 runs (48 atoms): 60 to 141 s each on 8 vCPUs (AMD EPYC).", "DD-RSH-CAM relaxation, with a search for lower states, in our DFT code, 12 runs (48 atoms): 105 to 2,146 s each on 8 vCPUs (AMD EPYC, Intel Xeon).", "DD-RSH-CAM band edges of the host in our DFT code (8 atoms): 8 s on 16 vCPUs (AMD EPYC).", "DD-RSH-CAM relaxation of the host's own cell in our DFT code (8 atoms): 29 s on 8 vCPUs (Intel Xeon).", "DD-RSH-CAM band edges of the host in our DFT code (8 atoms): 76 s on 8 vCPUs (Intel Xeon).", "HSE06 single point of a reference in our DFT code, 2 runs (1 to 4 atoms): 14 to 23 s each on 8 vCPUs (AMD EPYC, Intel Xeon).", "r²SCAN single point, with a search for lower states, in our DFT code, 3 runs (48 atoms): 27 to 37 s each on 8 vCPUs (AMD EPYC).", "r²SCAN single point of a reference in our DFT code, 2 runs (1 to 4 atoms): 2 to 4 s each on 8 vCPUs (AMD EPYC)."]}